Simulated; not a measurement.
{"formula": "KTl2NpF8", "space_group": "I-4m2", "property": "relaxed structure and formation energy", "method": {"name": "r²SCAN", "program": "dft", "known_error": "On compounds of Pa to Cm in our tests, with or without rVV10, it missed over 50 measured formation enthalpies by 0.07 to 0.08 eV per atom and 147 volumes by 2.2% on average."}, "notes": ["A learned potential took the relaxation's first steps, and DFT finished it. No distortion of lower symmetry was looked for, except any that an order of spins or orbitals brings, so the crystal may be unstable against one.", "The values with spin–orbit coupling rest on a further run, with no atom moved and the spins started along c. All the others leave it out. With Pa to Cm we haven't tested the coupling's effect on the formation energy against measurement, and it can differ much between functionals and between programs.", "The hull is built from a list of measured and predicted phases of these elements, in the same method. Most of those were relaxed by a learned potential and then loosely by DFT, which in a few left the potential's cell as it was.", "In our tests the cohesive energies of Th to Cm missed by up to 1 eV per atom.", "Without spin–orbit coupling, which lowers free atoms of Tl, Pb, Bi and Po, the cohesive energy is too high.", "A label such as Tl1 counts that element's sites, in the structure's order.", "The formation energy is relative to bcc K, hcp Tl, α-Np and F₂ molecules.", "Our list of phases has no other structure of this formula, so none was compared.", "A partly filled 5f shell has several states in r²SCAN, and a calculation can end in one that is up to 0.1 eV per atom above the lowest, with another gap and another ranking of the magnetic orders.", "The moments on neptunium are the spins alone, without the orbital moment, which opposes the spin and is usually as large or larger. The real moments on neptunium, and their order, may be quite different, or they may vanish.", "Neptunium has no stable isotope, so this crystal is radioactive.", "r²SCAN can choose the wrong magnetic order, or give one to a crystal that really has none."], "caution": "Some of these results are doubtful; see the notes after them.", "structure": {"cell": {"a": 6.09, "c": 11.82}, "sites": [["K", "2a", 0, 0, 0], ["Tl", "2b", 0, 0, 0.5], ["Tl", "2c", 0, 0.5, 0.25], ["Np", "2d", 0, 0.5, 0.75], ["F", "16j", 0.2057, 0.2903, 0.8577]], "relaxed_in": "r²SCAN", "before_relaxation": {"source": "a calculated one from the Alexandria database", "space_group": "I-4m2", "cell": {"a": 6.186, "c": 11.964}, "sites": [["K", "2a", 0, 0, 0], ["Tl", "2b", 0, 0, 0.5], ["Tl", "2c", 0, 0.5, 0.25], ["Np", "2d", 0, 0.5, 0.75], ["F", "16j", 0.2047, 0.2918, 0.8571]]}}, "values": {"formation_energy_eV_per_atom": -3.003, "energy_above_hull_meV_per_atom": 51, "cohesive_energy_eV_per_atom": 4.37, "band_gap_eV": 0.55, "gap_is_direct": false, "least_direct_gap_eV": 0.59, "density_g_per_cm3": 6.34, "volume_Å3_per_atom": 18.26, "magnetic_order": "ferromagnetic", "kind_of_order_is_decided_in_this_method": false, "net_moment_μB_per_formula_unit": 2.0, "formation_energy_with_spin_orbit_eV_per_atom": -2.983, "band_gap_with_spin_orbit_eV": 0.57, "dimensions_of_bonding": 3, "is_polar": false, "nearest_neighbours_Å": {"Np–F": 2.2, "K–F": 2.74, "Tl–F": 2.77}, "neighbours": {"K": "8 F at 2.74 Å [distorted KF₈ cube]", "Tl1": "8 F at 2.77 Å [distorted TlF₈ cube]", "Tl2": "8 F at 2.82 Å [distorted TlF₈ cube]", "Np": "8 F at 2.20 Å [NpF₈ cube]", "F": "1 Np at 2.20 Å, 1 K at 2.74 Å and 2 Tl at 2.77 and 2.82 Å"}, "lowest_mixture_of_other_formulas": [{"formula": "K7Np6F31", "space_group": "R3", "share_of_atoms": 0.524, "formation_energy_eV_per_atom": -3.788, "structure_is_by_analogy": true}, {"formula": "Tl3F5", "space_group": "Pnma", "share_of_atoms": 0.333, "formation_energy_eV_per_atom": -2.007, "structure_is_from": "Alexandria"}, {"formula": "Tl2NpF6", "space_group": "Cmcm", "share_of_atoms": 0.107, "formation_energy_eV_per_atom": -3.109, "structure_is_from": "the Materials Project"}, {"formula": "TlF", "space_group": "Pbcm", "share_of_atoms": 0.036, "formation_energy_eV_per_atom": -1.882, "structure_is_from": "the Materials Project"}], "energy_above_that_mixture_meV_per_atom": 51}, "notes_on_the_results": {"notes": ["Through its 8 F, each Tl shares edges with 4 Tl and 4 Np. Through its 8 F, Np shares edges with 8 Tl. That count leaves out K.", "The magnetic order is undecided, since the lowest states are too close to rank with confidence.", "A distortion to a lower symmetry strains the crystal by up to 0.2%, which is averaged out in the structure that is given.", "The band gap is indirect, from a point near k = (0.37, 0, 0) to the zone-boundary point k = (0, 0, 1). Both edges of the gap belong to the majority spin. The least direct gap within one spin lies at a point near k = (0.34, 0, 0). r²SCAN puts the filled 5f levels of neptunium too high and the empty ones too low, so the real gap may be much wider than r²SCAN's, as it was by 1.5 to 2 eV in our tests of three dioxides. Here k is in the reciprocal axes of the conventional cell.", "Spin–orbit coupling changes the gap by at most a third, and on average narrows the direct gaps by under a third of the least one, so the bands are taken not to be inverted by it."]}, "run_times": {"relaxation_and_ground_state": ["The learned potential PET-OMat, first guess at the structure, which DFT may not use (12 atoms): 7 s on 4 vCPUs (Intel Xeon).", "r²SCAN single point, 9 runs (12 atoms): from 35 s (147 k-points, light settings) to 84 s (5×5×5 k-mesh, spin-polarised, light settings) on 4 vCPUs (Intel Xeon), summing to 8.2 min.", "r²SCAN single point, 16 runs: from 11 s (12 atoms, 75 k-points, spin-polarised) to 2.0 min (24 atoms, 64 k-points, spin-polarised, light settings) on 16 vCPUs, summing to 13 min.", "r²SCAN relaxation, 6 runs (spin-polarised): from 60 s (12 atoms, 96 k-points, 11 steps) to 3.2 min (12 atoms, 200 k-points, 10 steps) on 16 vCPUs, summing to 12 min.", "r²SCAN single point with band energies, 3 runs (12 atoms, 200 k-points, spin-polarised): from 16 s (bands at 11 k-points) to 41 s (bands at 116 k-points) on 16 vCPUs, summing to 74 s.", "r²SCAN single point with band energies (12 atoms, 72 k-points, bands at 16 k-points, spin-polarised): 1.8 min on 4 vCPUs (Intel Xeon).", "r²SCAN+SOC single point with band energies, 2 runs (12 atoms, 72 k-points): 86 s (bands at 16 k-points) and 8.9 min (with a search for the band edges over many further k-points) on 16 vCPUs (Intel Xeon).", "Together these used 10 vCPU-hours."]}}